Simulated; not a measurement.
{"formula": "CdSe", "space_group": "P6_3mc", "property": "lattice thermal conductivity", "of": {"temperature_K": 300}, "method": {"name": "the phonons' Boltzmann equation with three-phonon, four-phonon and isotope scattering, and wave-like tunnelling between branches, on forces from r²SCAN+rVV10", "program": "The DFT code, phono3py 4.13 and FourPhonon 1.3, with our own scripts for the force constants", "known_error": "In our test of r²SCAN near 300 K on 44 crystals that are bonded in three dimensions, it lay typically 13% above single crystals' measured values and 50% above polycrystals', and one in ten was off by a factor of 2."}, "notes": ["The conductivity is a mean over directions, for the perfect lattice as it is at 0 K, whether or not that survives to this temperature.", "The force constants were fitted to the forces in 108 randomly displaced supercells, with Born charges found by perturbation theory with r²SCAN.", "The strongest bonds set the cubic forces' share, which says little of a loosely held atom.", "The carriers' medians are weighted by the heat that each mode carries, and that of the free path needn't be the product of the other two. These medians follow whichever modes still carry the heat, so more scattering can raise them.", "Branches are counted from the lowest at each wavevector.", "The phonons' mesh has 1,445 wavevectors, and a listed mode's share of the heat is that of all its equivalent wavevectors together. The modes nearest Γ also stand for the longer waves that the mesh misses, so their shares, and those of the lowest frequencies, depend on the mesh. The four-phonon rates are sampled at random, so the lifetime and share of a mode that is scattered mostly that way can be far off.", "Tunnelling between branches is in the conductivity, and is left out of the shares of the heat and of the medians.", "The grains' walls are taken to scatter every phonon. The values by axis within one grain have the bulk crystal's tunnelling.", "An element's sites are numbered in the order in which the structure lists them.", "Wavevectors q are in the reciprocal axes of the conventional cell.", "The remaining notes are on the crystal's structure and ground state.", "A crystal with this formula and space group has been made, but this one began from another, predicted structure, and needn't have the same arrangement of atoms."], "caution": "The crystal's structure or ground state is in some doubt; see the notes after the results.", "values": {"conductivity_W_per_m_K": 5.1, "conductivity_by_axis_W_per_m_K": {"a": 5.0, "b": 5.0, "c": 5.4}, "isotopically_pure_conductivity_W_per_m_K": 5.3, "conductivity_in_100_nm_grains_W_per_m_K": 2.7, "conductivity_by_axis_within_one_100_nm_grain_W_per_m_K": {"a": 2.8, "b": 2.8, "c": 2.6}, "frequency_below_which_heat_is_carried_in_100_nm_grains_cm-1": {"50%": 38, "90%": 105}, "percent_of_heat_by_the_lowest_three_branches_in_100_nm_grains": 42, "lattice_thermal_diffusivity_mm2_per_s": 3.6, "isochoric_heat_capacity_MJ_per_m3_K": 1.41, "heat_carriers": {"median_free_path_nm": 95, "median_speed_km_per_s": 1.6, "median_lifetime_ps": 60, "percent_of_heat_capacity_that_carries_half_the_heat": 1.2}, "frequency_below_which_heat_is_carried_cm-1": {"50%": 28, "90%": 71}, "percent_of_heat_by_frequency_cm-1": {"0 to 20": 31, "20 to 40": 41, "40 to 60": 16, "60 to 80": 3, "80 to 100": 2, "100 to 120": 6, "over 120": 1}, "percent_of_heat_by_branch": {"1": 18, "2": 21, "3": 20, "4": 6, "5": 2, "6": 3, "7 to 24": 30}, "modes_that_carry_the_most_heat": [{"branch": 3, "at": "q = (1/17, 0, 0)", "equivalent_wavevectors": 6, "frequency_cm-1": 19, "speed_km_per_s": 3.6, "lifetime_ps": 170, "percent_of_heat": 6.0}, {"branch": 3, "at": "q = (1/17, 0, 1/5)", "equivalent_wavevectors": 12, "frequency_cm-1": 25, "speed_km_per_s": 3.4, "lifetime_ps": 76, "percent_of_heat": 4.2}, {"branch": 3, "at": "q = (0, 0, 1/5)", "equivalent_wavevectors": 2, "frequency_cm-1": 18, "speed_km_per_s": 3.9, "lifetime_ps": 270, "percent_of_heat": 3.6}, {"branch": 2, "at": "q = (1/17, 0, 1/5)", "equivalent_wavevectors": 12, "frequency_cm-1": 12, "speed_km_per_s": 2.1, "lifetime_ps": 160, "percent_of_heat": 3.3}, {"branch": 1, "at": "q = (1/17, 0, 1/5)", "equivalent_wavevectors": 12, "frequency_cm-1": 11, "speed_km_per_s": 1.4, "lifetime_ps": 240, "percent_of_heat": 2.4}, {"branch": 9, "at": "q = (1/17, 0, 2/5)", "equivalent_wavevectors": 12, "frequency_cm-1": 38, "speed_km_per_s": 3.5, "lifetime_ps": 50, "percent_of_heat": 2.2}, {"branch": 2, "at": "q = (1/17, 0, 0)", "equivalent_wavevectors": 6, "frequency_cm-1": 8, "speed_km_per_s": 1.5, "lifetime_ps": 320, "percent_of_heat": 1.9}, {"branch": 1, "at": "q = (1/17, 0, 0)", "equivalent_wavevectors": 6, "frequency_cm-1": 8, "speed_km_per_s": 1.5, "lifetime_ps": 280, "percent_of_heat": 1.7}], "heat_capacity_weighted_anharmonic_linewidth_percent_of_frequency": 2.6, "cubic_forces_at_classical_thermal_displacements_percent_of_harmonic": 25, "four_phonon_percent_of_heat_carrying_phonons_scattering": 42, "tunnelling_percent_of_conductivity": 2}, "measured": ["Measured on CdSe (hexagonal, P63mc): thermal conductivity 0.09 W/(cm K).", "Measured on CdSe (hexagonal, point group 6mm, P63mc): thermal conductivity 6.2 W/(m K) (single crystal, in the basal plane, 293 K).", "Measured on CdSe (hexagonal, point group 6mm, P63mc): thermal conductivity 6.9 W/(m K) (single crystal, along c, 293 K).", "Measured on CdSe (wurtzite, P63mc): thermal conductivity 0.09 W/(cm K) (300 K)."], "structure": {"cell": {"a": 4.316, "c": 14.081}, "sites": [["Cd", "2a", 0, 0, 0], ["Cd", "2b", "1/3", "2/3", 0.2501], ["Se", "2a", 0, 0, 0.1877], ["Se", "2b", "1/3", "2/3", 0.4379]], "relaxed_in": "r²SCAN+rVV10", "starting_structure": "a calculated one from the Open Quantum Materials Database"}, "ground_state": {"method": "r²SCAN+rVV10", "program": "dft", "energy_above_hull_meV_per_atom": 0, "magnetic_order": "none"}, "notes_on_the_results": {"notes": ["The conductivity would be 113% higher without four-phonon scattering, and 1% lower in the relaxation-time approximation. The rise without four-phonon scattering is more than those collisions' share suggests, partly since it rests on modes with little other scattering, which are sampled coarsely.", "Our own correction for the longest sound waves, which phono3py's mesh samples poorly, gives 10% of the conductivity.", "Tunnelling isn't calculated again for the mean values without four-phonon scattering, with one isotope of each element and in grains, but is held at 0.11 W/(m K).", "By the fitted force constants, the lowest optical mode at Γ is 26 cm⁻¹, moving the atoms mostly perpendicular to c, with 63% of its kinetic energy on Cd (62% on Cd2) and 37% on Se (37% on Se1); and the lowest mode of the waves that double the cell, at A, is 16 cm⁻¹, moving the atoms mostly perpendicular to c, with 60% of its kinetic energy on Cd (31% on Cd2 and 29% on Cd1) and 40% on Se (21% on Se1 and 19% on Se2). Under 40 cm⁻¹ the fit can be off by tens of cm⁻¹, and can hide a weak instability.", "A separate calculation of its harmonic spectrum, by frozen waves, found no imaginary mode at its own wavevectors.", "The remaining notes are on the crystal's structure and ground state.", "At its size, the gap in r²SCAN+rVV10 is typically 20 to 40% too narrow, by our tests, and can be under half the real one."]}, "run_times": {"this_property": ["Drawing of randomly displaced supercells: 1 s on 4 vCPUs (Intel Xeon).", "r²SCAN+rVV10 single point, 112 runs: from 10 s (40 atoms, 4 k-points) to 44 s (40 atoms, 24 k-points) on 16 vCPUs (AMD EPYC), summing to 35 min.", "r²SCAN DFPT permittivity and Born charges with their ground state (8 atoms, 147 k-points, 400-point k-mesh for the density and further k-points of its own for the field's response): 69 s on 16 vCPUs (AMD EPYC).", "phono3py and FourPhonon, phonon Boltzmann transport with three-phonon scattering and randomly sampled four-phonon processes, after a fit of force constants to given forces (8 atoms, 1,445 three-phonon q-points): 2.6 min on 16 vCPUs (Intel Xeon).", "Together these used 10 vCPU-hours."]}}